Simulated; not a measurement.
{"formula": "Sc4AuGaC2", "space_group": "P-6m2", "property": "magnetic ground state among collinear orders", "method": {"name": "r²SCAN", "program": "dft", "known_error": "On metals with no moment on V to Ni or in an f shell in our tests, it told rightly whether a magnet has a net moment or is an antiferromagnet in 4 of 7, gave moments to 7 of 18 that have no magnetic order, and made weak magnets' moments several times too large. Its competing phases and elements may have used any of our builds. Put on one zero, their energies agreed within 0.13 meV per atom in nine of ten, but about one magnetic run in fifty ended in another state."}, "notes": ["The moments are spins alone, and a site's is that within a sphere whose radius is about 0.4 of its atom's shortest bond.", "A label such as Sc2 counts that element's sites, in the structure's order.", "The values with spin–orbit coupling rest on a further run, with no atom moved and the spins started along c. All the others leave it out.", "The polarisation is averaged over about 0.1 eV.", "This is the lowest state found from two collinear starts."], "caution": "Some of these results are doubtful; see the notes after them.", "values": {"magnetic_order": "ferromagnetic", "kind_of_order_is_decided_in_this_method": false, "net_moment_μB_per_formula_unit": 0.27, "magnetisation_T": 0.023, "site_moments_μB": {"Sc2": 0.04}, "spin_polarisation_at_fermi_level_percent": 45, "with_spin_orbit": {"net_spin_moment_μB_per_formula_unit": 0.23}, "without_it_on_the_same_k_points": {"net_spin_moment_μB_per_formula_unit": 0.29}}, "structure": {"cell": {"a": 3.364, "c": 13.802}, "sites": [["Sc", "2g", 0, 0, 0.3348], ["Sc", "2h", "1/3", "2/3", 0.158], ["Au", "1a", 0, 0, 0], ["Ga", "1d", "1/3", "2/3", 0.5], ["C", "2i", "2/3", "1/3", 0.241]], "relaxed_in": "r²SCAN", "starting_structure": "a calculated one from the Open Quantum Materials Database"}, "ground_state": {"method": "r²SCAN", "program": "dft", "energy_above_hull_meV_per_atom": 72}, "notes_on_the_results": {"notes": ["The magnetic order is undecided, since no order with opposed spins was tried. The values are for parallel spins. DFT often gives a metal weak moments that the real one lacks, so this one's may not be real."]}}